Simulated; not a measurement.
{"formula": "MoPd12Al3", "space_group": "P4/mmm", "property": "relaxed structure and formation energy", "method": {"name": "r²SCAN", "program": "dft", "known_error": "On alloys and other crystals with few anions or none in our tests, it missed measured formation enthalpies by 0.05 eV per atom and volumes by 1.5% on average. Its competing phases and elements may have used any of our builds. Put on one zero, their energies agreed within 0.13 meV per atom in nine of ten, but about one magnetic run in fifty ended in another state."}, "notes": ["A learned potential took the relaxation's first steps, and DFT finished it. No distortion of lower symmetry was looked for, except any that an order of spins or orbitals brings, so the crystal may be unstable against one.", "The hull is built from a list of measured and predicted phases of these elements, in the same method. Most of those were relaxed by a learned potential and then loosely by DFT, which in a few left the potential's cell as it was.", "In our tests the cohesive energies of 22 transition metals missed by 0.4 eV per atom on average, and a compound carries its elements' errors in proportion.", "The states at the Fermi level are averaged over about 0.1 eV.", "A label such as Pd1 counts that element's sites, in the structure's order.", "The formation energy is relative to bcc Mo, fcc Pd (ferromagnetic in r²SCAN, unlike the real metal; the moments lower that metal by about 10 meV per Pd atom) and fcc Al.", "Our list of phases has no other structure of this formula, so none was compared."], "caution": "Some of these results are doubtful; see the notes after them.", "values": {"formation_energy_eV_per_atom": -0.476, "energy_above_hull_meV_per_atom": 34, "cohesive_energy_eV_per_atom": 4.58, "band_gap_eV": 0.0, "states_at_fermi_level_per_eV_per_atom": 0.55, "unenhanced_sommerfeld_coefficient_mJ_per_K2_per_mol_of_atoms": 1.29, "density_g_per_cm3": 10.33, "volume_Å3_per_atom": 14.61, "magnetic_order": "ferromagnetic", "kind_of_order_is_decided_in_this_method": false, "net_moment_μB_per_formula_unit": 0.57, "dimensions_of_bonding": 3, "is_polar": false, "nearest_neighbours_Å": {"Pd–Al": 2.65, "Mo–Pd": 2.73, "Pd–Pd": 2.73}, "neighbours": {"Mo": "12 Pd (8 at 2.73 and 4 at 2.74 Å) [cuboctahedron]", "Pd1": "8 Pd at 2.73 Å and 4 Mo at 2.74 Å [cuboctahedron]", "Pd2 and Pd3": "8 Pd at 2.74 to 2.76 Å and 4 Al at 2.74 to 2.75 Å [cuboctahedron]", "Pd4": "2 Mo at 2.73 Å, 8 Pd (2 at 2.73, 4 at 2.74 and 2 at 2.75 Å) and 2 Al at 2.86 Å [cuboctahedron]", "Pd5": "4 Al (2 at 2.65 and 2 at 2.74 Å) and 8 Pd (6 at 2.74 and 2 at 2.76 Å) [cuboctahedron]", "Al1 and Al2": "12 Pd at 2.65 to 2.86 Å [cuboctahedron]"}, "shortest_distances_of_other_pairs_Å": {"Al–Al": 3.75, "Mo–Mo": 3.88}, "lowest_mixture_of_other_formulas": [{"formula": "Pd13Al5", "space_group": "C2/m", "share_of_atoms": 0.675, "formation_energy_eV_per_atom": -0.714, "structure_is_by_analogy": true}, {"formula": "MoPd8", "space_group": "I4/mmm", "share_of_atoms": 0.206, "formation_energy_eV_per_atom": -0.092, "structure_is_from": "Alexandria"}, {"formula": "MoPd2", "space_group": "Immm", "share_of_atoms": 0.119, "formation_energy_eV_per_atom": -0.079, "structure_is_from": "the Materials Project"}], "energy_above_that_mixture_meV_per_atom": 34}, "structure": {"cell": {"a": 3.877, "c": 15.552}, "sites": [["Mo", "1a", 0, 0, 0], ["Pd", "1c", 0.5, 0.5, 0], ["Pd", "1d", 0.5, 0.5, 0.5], ["Pd", "2h", 0.5, 0.5, 0.2489], ["Pd", "4i", 0, 0.5, 0.1234], ["Pd", "4i", 0, 0.5, 0.3754], ["Al", "1b", 0, 0, 0.5], ["Al", "2g", 0, 0, 0.2589]], "relaxed_in": "r²SCAN", "before_relaxation": {"source": "a calculated one from the Alexandria database", "space_group": "P4/mmm", "cell": {"a": 3.914, "c": 15.686}, "sites": [["Mo", "1a", 0, 0, 0], ["Pd", "1c", 0.5, 0.5, 0], ["Pd", "1d", 0.5, 0.5, 0.5], ["Pd", "2h", 0.5, 0.5, 0.249], ["Pd", "4i", 0, 0.5, 0.1234], ["Pd", "4i", 0, 0.5, 0.3753], ["Al", "1b", 0, 0, 0.5], ["Al", "2g", 0, 0, 0.2586]]}}, "notes_on_the_results": {"notes": ["The magnetic order is undecided, since the lowest states are too close to rank with confidence. DFT often gives a metal weak moments that the real one lacks, so this one's may not be real."]}, "run_times": {"relaxation_and_ground_state": ["The learned potential PET-MAD, first guess at the structure, which DFT may not use (16 atoms): 9 s on 4 vCPUs (Intel Xeon).", "r²SCAN single point, 4 runs (16 atoms): from 8 s (36 k-points, spin-polarised) to 32 s (200 k-points, spin-polarised, light settings) on 4 vCPUs (AMD EPYC), summing to 80 s.", "r²SCAN single point, 8 runs (spin-polarised): from 13 s (16 atoms, 243 k-points, light settings) to 72 s (32 atoms, 576 k-points) on 16 vCPUs, summing to 4.6 min.", "r²SCAN relaxation (16 atoms, 196 k-points, spin-polarised, 5 steps): 17 s on 16 vCPUs (AMD EPYC).", "r²SCAN single point, 2 runs (32 atoms, 128 k-points, spin-polarised, light settings): 75 s to 3.0 min each on 16 vCPUs.", "r²SCAN single point with band energies (16 atoms, 1,152 k-points, bands at 111 k-points, spin-polarised): 39 s on 16 vCPUs (AMD EPYC).", "Together these used 2.7 vCPU-hours."]}}